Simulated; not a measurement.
{"series": "Loss of X from GaHX2 as a radical, in the gas", "what_changes": "the ligand X", "about": "These values are gathered from the members' own records, and the series may have further members that aren't given here. A pair of members is compared in the methods that have both. The methods disagree on it if two put it in opposite orders, each by more than any stated margin, and it's otherwise too close to tell if one is within that margin. Signs are counted likewise. A percentage is null where the mean size is within the margin. Agreement between methods doesn't show that they're right.", "quantities": [{"quantity": "the reaction's enthalpy at 298 K, in kJ/mol", "methods_and_checks": ["Single points, in Gaussian bases, on PBE0-D3(BJ) structures, with shared vibrational and spin–orbit terms. CCSD(T) is in a triple-zeta basis, with MP2's correction to quadruple zeta. A member may never have been made. The check that follows covers only the members that are marked as within it. On 36 measured main-group bond enthalpies (nearly all to H, halogens or alkyls, and none of them to Ga or In), ωB97M-V is off by a mean of 10 kJ/mol (3.1%), and passes the marks that were set beforehand."], "members": [{"member": "GaHMe2 (X = Me)", "ωB97M-V": 317.1, "PBE0-D3(BJ)": 307.8, "r²SCAN-D4": 293.4, "ωB97M(2)": 321.7, "CCSD(T)": 319.2}, {"member": "GaHEt2 (X = Et)", "ωB97M-V": 293.2, "PBE0-D3(BJ)": 281.4, "r²SCAN-D4": 267.2, "ωB97M(2)": 299.5, "CCSD(T)": 299.0}, {"member": "GaHF2 (X = F)", "ωB97M-V": 527.7, "PBE0-D3(BJ)": 515.4, "r²SCAN-D4": 523.8, "ωB97M(2)": 531.5, "CCSD(T)": 536.4}, {"member": "GaHCl2 (X = Cl)", "ωB97M-V": 421.8, "PBE0-D3(BJ)": 417.0, "r²SCAN-D4": 418.0, "ωB97M(2)": 424.3, "CCSD(T)": 423.0}, {"member": "GaHBr2 (X = Br)", "ωB97M-V": 352.5, "PBE0-D3(BJ)": 357.9, "r²SCAN-D4": 358.9, "ωB97M(2)": 365.6, "CCSD(T)": 366.6}, {"member": "GaHI2 (X = I)", "ωB97M-V": 280.4, "PBE0-D3(BJ)": 289.7, "r²SCAN-D4": 285.5, "ωB97M(2)": 297.2, "CCSD(T)": 297.3}, {"member": "GaH(NMe2)2 (X = NMe2, dimethylamido)", "ωB97M-V": 312.1, "PBE0-D3(BJ)": 298.4, "r²SCAN-D4": 285.5, "ωB97M(2)": 320.7, "CCSD(T)": 323.4}], "agreement": {"margin": 4.0, "all methods": {"on_each_member's_sign": {"agree": 7, "disagree": 0}, "on_each_pair's_order": {"agree": 18, "disagree": 2, "too_close_to_tell": 1}}, "PBE0-D3(BJ) against ωB97M-V": {"on_each_member's_sign": {"agree": 7, "disagree": 0}, "on_each_pair's_order": {"agree": 20, "disagree": 1}, "mean_difference": -5.31, "mean_absolute_difference_as_percent_of_the_mean_size": 2.7, "mean_absolute_difference_in_changes_between_members_as_percent_of_their_mean_size": 10.7}, "r²SCAN-D4 against ωB97M-V": {"on_each_member's_sign": {"agree": 7, "disagree": 0}, "on_each_pair's_order": {"agree": 19, "disagree": 1, "too_close_to_tell": 1}, "mean_difference": -10.4, "mean_absolute_difference_as_percent_of_the_mean_size": 3.8, "mean_absolute_difference_in_changes_between_members_as_percent_of_their_mean_size": 17.4}, "ωB97M(2) against ωB97M-V": {"on_each_member's_sign": {"agree": 7, "disagree": 0}, "on_each_pair's_order": {"agree": 19, "disagree": 0, "too_close_to_tell": 2}, "mean_difference": 7.96, "mean_absolute_difference_as_percent_of_the_mean_size": 2.2, "mean_absolute_difference_in_changes_between_members_as_percent_of_their_mean_size": 6.3}, "CCSD(T) against ωB97M-V": {"on_each_member's_sign": {"agree": 7, "disagree": 0}, "on_each_pair's_order": {"agree": 19, "disagree": 1, "too_close_to_tell": 1}, "mean_difference": 8.59, "mean_absolute_difference_as_percent_of_the_mean_size": 2.4, "mean_absolute_difference_in_changes_between_members_as_percent_of_their_mean_size": 7.4}}}, {"quantity": "the length of the bond that breaks, in Å", "methods_and_checks": ["Relaxed in PBE0-D3(BJ), in the DFT code. On 33 measured gas-phase bond lengths, PBE0-D3(BJ) is off by a mean of 0.009 Å (0.5%), and passes the marks that were set beforehand."], "members": [{"member": "GaHMe2 (X = Me)", "PBE0-D3(BJ)": 1.959}, {"member": "GaHEt2 (X = Et)", "PBE0-D3(BJ)": 1.968}, {"member": "GaHF2 (X = F)", "PBE0-D3(BJ)": 1.732}, {"member": "GaHCl2 (X = Cl)", "PBE0-D3(BJ)": 2.119}, {"member": "GaHBr2 (X = Br)", "PBE0-D3(BJ)": 2.264}, {"member": "GaHI2 (X = I)", "PBE0-D3(BJ)": 2.469}, {"member": "GaH(NMe2)2 (X = NMe2, dimethylamido)", "PBE0-D3(BJ)": 1.815}]}]}